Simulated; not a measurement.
{"formula": "Y2Ni3RuGa4", "space_group": "P-4m2", "property": "Mössbauer parameters", "of": {"nucleus": "99Ru"}, "method": {"name": "r²SCAN", "program": "dft", "known_error": "In our tests its isomer shifts missed 11 measured ones by 0.06 mm/s on average, of a range of 1.9."}, "notes": ["The parameters are for atoms at rest. Velocities are for the γ ray of 89.4 keV. The coupling is eQVzz, for the excited level's tabulated quadrupole moment Q of +231 mb (Stone, IAEA, INDC(NDS)-0833, 2021).", "The isomer shift is against Ru metal, from the density at the nucleus by a straight line that is fitted to the measured shifts of 11 sites. Four of those are complex ions, which we calculated in salts of our own choice. We haven't compared this nucleus's calculated couplings with measured ones."], "structure": {"cell": {"a": 4.138, "c": 9.577}, "sites": [["Y", "2g", 0, 0.5, 0.2438], ["Ni", "1a", 0, 0, 0], ["Ni", "2g", 0, 0.5, 0.6242], ["Ru", "1b", 0.5, 0.5, 0], ["Ga", "1c", 0.5, 0.5, 0.5], ["Ga", "1d", 0, 0, 0.5], ["Ga", "2g", 0, 0.5, 0.8678]], "relaxed_in": "r²SCAN", "starting_structure": "a calculated one from the Alexandria database"}, "values": {"sites": {"Ru": {"isomer_shift_mm_per_s": -0.28, "quadrupole_coupling_mm_per_s": 0.5, "Vzz_1e21_V_per_m2": 6.49, "asymmetry": 0, "Vzz_axis": "along c"}}}, "ground_state": {"method": "r²SCAN", "program": "dft", "energy_above_hull_meV_per_atom": 9, "magnetic_order": "none"}, "notes_on_the_results": {"notes": ["By Löwdin's projections, Ru's d orbitals hold 7.56 electrons, and dxy + dx²−y² − (dxz + dyz)/2 − dz² is −0.14, with z along the axis of Vzz. These counts move charge from anions to cations, so they compare only between sites with like neighbours, and to about 0.03 electron. A positive imbalance makes Vzz more positive, but uneven p orbitals, which aren't counted, often outweigh it."]}, "run_times": {"this_property": ["r²SCAN single point with electric field gradients (10 atoms, 2,352 k-points): 42 s on 16 vCPUs (AMD EPYC).", "r²SCAN single point with electric field gradients (10 atoms, 1,152 k-points): 65 s on 4 vCPUs (AMD EPYC).", "r²SCAN single point (10 atoms, 576 k-points): 62 s on 4 vCPUs (AMD EPYC).", "Together these used 20 vCPU-minutes."]}}